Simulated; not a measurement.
{"formula": "C16H22N8NiO10", "space_group": "P-1", "property": "refractive index and optical absorption", "method": {"name": "r²SCAN+rVV10 by independent particles, moved to HSE06's gap, without excitons, local fields, phonons or spin–orbit coupling", "program": "dft", "known_error": "We have no test on magnets, and in our tests on 54 other crystals with direct gaps over 1.2 eV, it missed the refractive index measured below the gap by 3% on average."}, "notes": ["In a magnet one shift for all transitions is crude, and those within an ion's own shell, which colour many such crystals, are missing.", "The onsets share the error of HSE06's gap. In our tests on 44 magnetic insulators of 3d metals, HSE06 missed the measured gap, mostly an edge of absorption, by 0.7 eV on average, and was usually too wide.", "Coordinates of k are in the reciprocal axes of the conventional cell.", "The remaining notes are on the crystal's structure and ground state.", "Without a U, the gap in r²SCAN+rVV10 of a compound with moments on an open d shell can be several times too narrow.", "r²SCAN+rVV10 can choose the wrong magnetic order, or give one to a crystal that really has none."], "caution": "The crystal's structure or ground state is in some doubt; see the notes after the results.", "values": {"refractive_index_at_long_wavelengths": 1.73, "electronic_permittivity": 2.99, "refractive_index_at_589_nm": 1.77, "refractive_index_at_589_nm_by_polarisation": {"at 27° from b": 1.5, "at 38° from a": 1.8, "at 35° from c": 1.96}, "birefringence_at_long_wavelengths": 0.406, "birefringence_at_589_nm": 0.46, "abbe_number": 25, "onset_of_direct_absorption_at_1_per_μm_eV": 4.35, "onset_above_band_gap_eV": 0.22, "onset_of_direct_absorption_at_10_per_μm_eV": 4.7, "direct_absorption_at_589_nm_per_μm": 0, "efficiency_of_an_ideal_solar_cell_0.5_μm_thick_by_direct_absorption_percent": 0.0}, "structure": {"cell": {"a": 7.38, "b": 7.385, "c": 10.656, "alpha": 95.58, "beta": 95.19, "gamma": 116.16}, "sites": [["Ni", "1a", 0, 0, 0], ["C", "2i", 0.019, 0.7193, 0.4006], ["C", "2i", 0.1021, 0.8475, 0.7531], ["C", "2i", 0.1098, 0.684, 0.2991], ["C", "2i", 0.1231, 0.7601, 0.5236], ["C", "2i", 0.3017, 0.6891, 0.3195], ["C", "2i", 0.3127, 0.7618, 0.5468], ["C", "2i", 0.3998, 0.6563, 0.2085], ["C", "2i", 0.4009, 0.7258, 0.4439], ["O", "2i", 0.1756, 0.2744, 0.9463], ["O", "2i", 0.2516, 0.9541, 0.0301], ["O", "2i", 0.3039, 0.6326, 0.0977], ["O", "2i", 0.4195, 0.7117, 0.8614], ["O", "2i", 0.4307, 0.346, 0.7709], ["N", "2i", 0.0382, 0.1304, 0.1881], ["N", "2i", 0.0316, 0.7989, 0.6279], ["N", "2i", 0.1562, 0.2096, 0.3895], ["N", "2i", 0.1961, 0.1671, 0.2791], ["H", "2i", 0.0306, 0.6537, 0.2029], ["H", "2i", 0.1298, 0.2848, 0.6158], ["H", "2i", 0.2267, 0.3996, 0.0084], ["H", "2i", 0.2442, 0.8583, 0.7982], ["H", "2i", 0.2426, 0.8332, 0.065], ["H", "2i", 0.278, 0.2943, 0.8884], ["H", "2i", 0.369, 0.0747, 0.0817], ["H", "2i", 0.3916, 0.7904, 0.6429], ["H", "2i", 0.3816, 0.6774, 0.9447], ["H", "2i", 0.4388, 0.5984, 0.8211], ["H", "2i", 0.4516, 0.2729, 0.5398]], "relaxed_in": "r²SCAN+rVV10", "starting_structure": "a measured one from the Crystallography Open Database"}, "ground_state": {"method": "r²SCAN+rVV10", "program": "dft", "energy_above_hull_meV_per_atom": 211, "magnetic_order": "ferromagnetic", "kind_of_order_is_decided_in_this_method": false}, "notes_on_the_results": {"notes": ["Every transition is moved up by 1.31 eV, which makes the least direct gap 4.13 eV, as in HSE06. That is also its band gap.", "The transition across r²SCAN+rVV10's least direct gap, at the zone-boundary point k = (0, 0.5, −0.5), is forbidden or nearly so: its Kane energy 2|p|²/m is under 0.01 eV. The first transition at that point whose mean Kane energy is 1 eV or more lies 0.55 eV higher.", "Some polarisation reaches 1 per μm at 4.14 eV, and at 4.96 eV all of them do, a spread of 0.82 eV. The first polarisation lies at 36° from c and the last nearly perpendicular to the ac plane, 82° apart. In between, the strongest absorption falls back to 0.62 per μm, at 4.27 eV.", "Up to 11 eV, the mean ε₂, smoothed by 0.1 eV, has 5 peaks, of which the lowest in energy and the most prominent are 3.2 at 4.9 eV, 3.8 at 5.5 eV, 2.4 at 7.0 eV and 2.0 at 8.7 eV.", "The remaining notes are on the crystal's structure and ground state.", "The magnetic order is undecided, since the lowest states are too close to rank with confidence. The spins lie 7.4 Å or more apart and hardly couple, so they would be paramagnetic at all but the lowest temperatures."]}, "run_times": {"this_property": ["HSE06 single point with band energies (57 atoms, 18 k-points, bands at 7 k-points, spin-polarised): 2.1 min on 32 vCPUs (Intel Xeon).", "r²SCAN+rVV10 single point with independent-particle optics (57 atoms, 90 k-points, 238 bands, k·p interpolation between the k-points, spin-polarised): 4.5 min on 16 vCPUs (Intel Xeon).", "r²SCAN+rVV10 single point with independent-particle optics (57 atoms, 90 k-points, 1 k-point for the optics, 83 empty bands, spin-polarised): 5.5 min on 16 vCPUs (Intel Xeon).", "Together these used 3.8 vCPU-hours."]}}